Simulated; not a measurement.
{"series": "Exchange of hydroxide, oxide or water for C₂H₅NO₂, to give Ge(IV) with n × glycinate, at a net charge of 0", "what_changes": "the number of ligands, n", "about": "These values are gathered from the members' own records, and the series may have further members that aren't given here. A pair of members is compared in the methods that have both. The methods disagree on it if two put it in opposite orders, each by more than any stated margin, and it's otherwise too close to tell if one is within that margin. Signs are counted likewise. A percentage is null where the mean size is within the margin. Agreement between methods doesn't show that they're right.", "quantities": [{"quantity": "log₁₀ K of exchange, with 12 outer waters", "methods_and_checks": ["Single points in def2-TZVPD and SMD water, with any CCSD(T) in a local approximation (DLPNO) and near its basis limit, on B3LYP-D4's structures and vibrations of the lowest forms that a learned potential proposed, at 25 °C. Any CCSD(T) has ωB97M-V's outer waters. All methods share their arrangements, which scatter by about 6 kJ/mol a solute, so small differences between members may be chance. We found too few measured constants of this sort to check it. As a rough guide, this is the check of our binding constants. Against 553 binding constants that were measured, or follow from measured constants, ωB97M-V's values with 12 outer waters were 2.5 powers of ten off on average (50% of their mean size), with a mean error of +1.8."], "members": [{"member": "n = 1", "note": "[Ge(OH)₄] + C₂H₅NO₂ ⇌ [Ge(C₂H₄NO₂)(OH)₃(H₂O)].", "ωB97M-V": 1.1, "PBE0-D3(BJ)": -1.9, "r²SCAN-D4": 0.3, "CCSD(T)": -2.2}, {"member": "n = 2", "note": "[Ge(C₂H₄NO₂)(OH)₃(H₂O)] + C₂H₅NO₂ ⇌ [Ge(C₂H₄NO₂)₂(OH)₂] + 2 H₂O.", "ωB97M-V": 3.2, "PBE0-D3(BJ)": 3.7, "r²SCAN-D4": 2.2, "CCSD(T)": 3.6}], "agreement": {"margin": 0.5, "all methods": {"on_each_member's_sign": {"agree": 1, "disagree": 1}, "on_each_pair's_order": {"agree": 1, "disagree": 0}}, "PBE0-D3(BJ) against ωB97M-V": {"on_each_member's_sign": {"agree": 1, "disagree": 1}, "on_each_pair's_order": {"agree": 1, "disagree": 0}, "mean_difference": -1.25, "mean_absolute_difference_as_percent_of_the_mean_size": 81.4, "mean_absolute_difference_in_changes_between_members_as_percent_of_their_mean_size": 166.7}, "r²SCAN-D4 against ωB97M-V": {"on_each_member's_sign": {"agree": 1, "disagree": 0, "too_close_to_tell": 1}, "on_each_pair's_order": {"agree": 1, "disagree": 0}, "mean_difference": -0.9, "mean_absolute_difference_as_percent_of_the_mean_size": 41.9, "mean_absolute_difference_in_changes_between_members_as_percent_of_their_mean_size": 9.5}, "CCSD(T) against ωB97M-V": {"on_each_member's_sign": {"agree": 1, "disagree": 1}, "on_each_pair's_order": {"agree": 1, "disagree": 0}, "mean_difference": -1.45, "mean_absolute_difference_as_percent_of_the_mean_size": 86.0, "mean_absolute_difference_in_changes_between_members_as_percent_of_their_mean_size": 176.2}}}, {"quantity": "log₁₀ K of exchange, with no outer waters", "methods_and_checks": ["Single points in def2-TZVPD and SMD water, with any CCSD(T) in a local approximation (DLPNO) and near its basis limit, on B3LYP-D4's structures and vibrations of the lowest forms that a learned potential proposed, at 25 °C. Each species' form was chosen by ωB97M-V, allowing for outer waters, and so needn't be its lowest without them, or in another method. We found too few measured constants of this sort to check it. As a rough guide, this is the check of our binding constants. Against 553 binding constants that were measured, or follow from measured constants, ωB97M-V's values with no outer waters were 9.3 powers of ten off on average (185% of their mean size), with a mean error of +9.3."], "members": [{"member": "n = 1", "note": "[Ge(OH)₄] + C₂H₅NO₂ ⇌ [Ge(C₂H₄NO₂)(OH)₃(H₂O)].", "ωB97M-V": -2.1, "PBE0-D3(BJ)": -3.3, "r²SCAN-D4": -2.1, "LC-ωPBE-D3(BJ)": -3.3, "CCSD(T)": -5.3}, {"member": "n = 2", "note": "[Ge(C₂H₄NO₂)(OH)₃(H₂O)] + C₂H₅NO₂ ⇌ [Ge(C₂H₄NO₂)₂(OH)₂] + 2 H₂O.", "ωB97M-V": 8.0, "PBE0-D3(BJ)": 8.3, "r²SCAN-D4": 7.2, "LC-ωPBE-D3(BJ)": 9.1, "CCSD(T)": 8.3}], "agreement": {"margin": 0.5, "all methods": {"on_each_member's_sign": {"agree": 2, "disagree": 0}, "on_each_pair's_order": {"agree": 1, "disagree": 0}}, "PBE0-D3(BJ) against ωB97M-V": {"on_each_member's_sign": {"agree": 2, "disagree": 0}, "on_each_pair's_order": {"agree": 1, "disagree": 0}, "mean_difference": -0.45, "mean_absolute_difference_as_percent_of_the_mean_size": 14.9, "mean_absolute_difference_in_changes_between_members_as_percent_of_their_mean_size": 14.9}, "r²SCAN-D4 against ωB97M-V": {"on_each_member's_sign": {"agree": 2, "disagree": 0}, "on_each_pair's_order": {"agree": 1, "disagree": 0}, "mean_difference": -0.4, "mean_absolute_difference_as_percent_of_the_mean_size": 7.9, "mean_absolute_difference_in_changes_between_members_as_percent_of_their_mean_size": 7.9}, "LC-ωPBE-D3(BJ) against ωB97M-V": {"on_each_member's_sign": {"agree": 2, "disagree": 0}, "on_each_pair's_order": {"agree": 1, "disagree": 0}, "mean_difference": -0.05, "mean_absolute_difference_as_percent_of_the_mean_size": 22.8, "mean_absolute_difference_in_changes_between_members_as_percent_of_their_mean_size": 22.8}, "CCSD(T) against ωB97M-V": {"on_each_member's_sign": {"agree": 2, "disagree": 0}, "on_each_pair's_order": {"agree": 1, "disagree": 0}, "mean_difference": -1.45, "mean_absolute_difference_as_percent_of_the_mean_size": 34.7, "mean_absolute_difference_in_changes_between_members_as_percent_of_their_mean_size": 34.7}}}, {"quantity": "the product's shortest bond from the centre to that ligand, in Å", "methods_and_checks": ["B3LYP-D4 in C-PCM water, with no outer waters. Each species' form was chosen by ωB97M-V, allowing for outer waters, and so needn't be its lowest without them, or in another method."], "members": [{"member": "n = 1", "note": "In [Ge(C₂H₄NO₂)(OH)₃(H₂O)].", "B3LYP-D4": 1.954}, {"member": "n = 2", "note": "In [Ge(C₂H₄NO₂)₂(OH)₂].", "B3LYP-D4": 1.969}]}]}